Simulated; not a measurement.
{"formula": "Rb2Zn3S4", "space_group": "Ibam", "property": "large polarons", "method": {"name": "r²SCAN, by Fröhlich's model and Feynman's solution of it, from the band masses, the Born charges and the vibrations at Γ", "program": "dft", "known_error": "In our tests on six simple semiconductors and halides, the electrons' coupling lay within 20% of the value that follows from measurements in five (listed by Devreese, arXiv:cond-mat/0004497) and was half of it in CuCl (whose measured phonon we took from memory), and holes, edges of d or f bands and compounds of Pb, Bi or Po weren't tested."}, "notes": ["Masses are in electron masses, at the polar phonons' energy from each band edge, and α is the Fröhlich coupling. The model leaves out short-range forces, which can trap a carrier whatever its α.", "Here k is in the reciprocal vectors of the cell that is given.", "The remaining notes are on the crystal's structure and ground state.", "The gap in r²SCAN is typically 20 to 30% too narrow, by our tests."], "values": {"electron_frohlich_coupling": 1.55, "electron_polaron_binding_meV": 43, "electron_polaron_mass_m_e": 0.36, "hole_frohlich_coupling": null, "hole_polaron_binding_meV": null, "hole_polaron_mass_m_e": null, "mean_longitudinal_polar_phonon_meV": 27}, "structure": {"cell": {"a": 5.747, "b": 11.108, "c": 13.54}, "sites": [["Rb", "8j", 0.2337, 0.379, 0], ["Zn", "4a", 0, 0, 0.25], ["Zn", "8g", 0, 0.2754, 0.25], ["S", "16k", 0.2218, 0.1326, 0.1517]], "relaxed_in": "r²SCAN", "starting_structure": "a calculated one from the Materials Project"}, "ground_state": {"method": "r²SCAN", "program": "dft", "energy_above_hull_meV_per_atom": 0, "magnetic_order": "none"}, "notes_on_the_results": {"notes": ["ε∞ is 4.20 and ε₀ is 9.13, and 1/ε∞ − 1/ε₀, as a mean over directions, is 0.129. The longitudinal polar modes that screen most lie between 12 and 41 meV. One mean stands for them only roughly.", "Electrons, at Γ: the conductivity mass is 0.27, and α uses ⟨√m⟩² = 0.27. Summed over the polar modes, α is 1.55, and with a mean phonon of 27 meV the length √(ħ/2mω) is 22.8 Å. The polaron is bound by 43.0 meV, and its mass is 0.36.", "Holes, at Γ: the conductivity mass is 1.5, and α uses ⟨√m⟩² = 1.7, over 2 bands. Summed over the polar modes, α is 3.95, and with a mean phonon of 27 meV the length √(ħ/2mω) is 9.0 Å. The polaron is bound by 113 meV, and its mass is 4.9. With the band's anisotropy, the coupling is taken to add to the polaron's mass as α = 4.68 would in a round band. The bands' mixing, which is left out, would make the polaron heavier. By direction and band, the masses run from about 0.45 to 6.4 or more, so one mass stands for them only roughly. None of these numbers for the holes counts as a value, since in r²SCAN another valley at a point near the zone-boundary point k = (0, 0, 1), or a flat stretch of the band, lies within 0.05 eV of their edge, and the model leaves that out."]}, "run_times": {"this_property": ["r²SCAN DFPT Γ-point phonons, permittivity and Born charges with their ground state (18 atoms, 24 k-points, further k-points of its own for the field's response): 6 s on one H100 GPU.", "r²SCAN single point with band energies, 3 runs (18 atoms, 24 k-points): from 22 s (bands at 15 k-points) to 37 s (bands at 56 k-points) on 4 vCPUs (Intel Xeon), summing to 81 s.", "Together these used 5.4 vCPU-minutes and 6 s of an H100."]}}